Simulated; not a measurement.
{"formula": "Zr4SnS8", "space_group": "R-3m", "property": "band gap", "method": {"name": "HSE06, without phonons or spin–orbit coupling, but for the values that name the coupling", "program": "dft", "known_error": "In our tests HSE06 closed several narrow gaps, of up to 0.3 eV, and an optical one of 0.75 eV. A zero can also be false where the real crystal has a lower symmetry."}, "notes": ["The calculation keeps the crystal's symmetry, so it could miss a gap that needs orbitals or charges to order, or atoms to pair."], "structure": {"cell": {"a": 7.28, "c": 20.547}, "sites": [["Zr", "3a", 0, 0, 0], ["Zr", "9e", 0.5, 0, 0], ["Sn", "3b", 0, 0, 0.5], ["S", "6c", 0, 0, 0.2621], ["S", "18h", 0.1669, 0.8331, 0.0744]], "relaxed_in": "r²SCAN", "starting_structure": "a calculated one from the Alexandria database"}, "values": {"band_gap_eV": 0.0, "band_gap_with_spin_orbit_eV": 0.0}, "ground_state": {"method": "r²SCAN", "program": "dft", "energy_above_hull_meV_per_atom": 65, "band_gap_eV": 0.0, "band_gap_with_spin_orbit_eV": 0.0, "magnetic_order": "none"}, "notes_on_the_results": {"notes": ["When HSE06 is made self-consistent with spin–orbit coupling, there is still no gap."]}, "run_times": {"this_property": ["HSE06 single point with band energies (13 atoms, 4×4×4 k-mesh, bands at 4 k-points): 43 s on 16 vCPUs (Intel Xeon).", "r²SCAN+SOC single point with band energies (13 atoms, 108 k-points, with a search for the band edges over many further k-points): 10 s on 16 vCPUs (AMD EPYC).", "HSE06+SOC single point with band energies (13 atoms, 4×4×4 k-mesh, bands at 1 k-point): 2.2 min on 32 vCPUs (AMD EPYC).", "Together these used 85 vCPU-minutes."]}}